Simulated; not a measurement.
{"formula": "Cu2Ga2TeS3", "space_group": "C2", "property": "Seebeck coefficient against doping and temperature", "of": {"carriers": "holes"}, "method": {"name": "Boltzmann equation at a constant relaxation time, on r²SCAN's bands with spin–orbit coupling", "program": "The DFT code and BoltzTraP2 26.3.1", "known_error": "In our tests on 18 doped crystals with gaps under 1 eV in r²SCAN, it missed 76 measured coefficients by 24 μV/K in the median, and nine in ten by under 100."}, "notes": ["BoltzTraP2 interpolated the bands from 305 k-points that symmetry leaves distinct, and misses further points near the edges by about 1 meV.", "Each mass is that of one parabolic band with as many holes and the same conductivity or Seebeck coefficient. Those are of the holes alone, and count the undoped crystal's own among them.", "The values without an axis are for grains of all orientations side by side. In so low a symmetry the axes are the conductivity's principal ones, which are found anew at each doping and temperature.", "While one sign of carrier conducts, the coefficient depends on how the relaxation time changes with energy, and not on its length. The second set of values has scattering in proportion to the density of states, which in doped crystals missed measurements by more, nearly always falling short, and sometimes had the wrong sign.", "Doping only moves the Fermi level in the static crystal's bands, which is crude at 10²¹ per cm³. Phonon drag and polarons are left out, and whether the crystal can be so doped or so heated isn't calculated.", "The remaining notes are on the crystal's structure and ground state.", "r²SCAN puts Cu's and Ag's filled d levels too high, so such a compound's gap is typically 0.6 to 1.1 eV too narrow, and can close."], "caution": "Some of these results are doubtful; see the notes after them.", "structure": {"cell": {"a": 12.141, "b": 5.484, "c": 5.513, "beta": 116.31}, "sites": [["Cu", "4c", 0.1382, 0, 0.8629], ["Ga", "4c", 0.1301, 0.5417, 0.3961], ["Te", "2a", 0, 0.2593, 0], ["S", "2b", 0, 0.78, 0.5], ["S", "4c", 0.25, 0.2769, 0.746]], "relaxed_in": "r²SCAN", "starting_structure": "a calculated one from the Open Quantum Materials Database"}, "values": {"net_doping_per_cm3": [1e+18, 1e+19, 1e+20, 1e+21], "seebeck_coefficient_microvolt_per_K": {"300 K": [482, 292, 148, 78], "600 K": [645, 449, 268, 137], "900 K": [651, 536, 344, 176]}, "seebeck_coefficient_with_scattering_by_density_of_states_microvolt_per_K": {"300 K": [375, 188, 57, 3], "600 K": [509, 314, 138, 30], "900 K": [-190, 381, 211, 66]}, "seebeck_coefficient_by_axis_microvolt_per_K": {"best conducting": {"300 K": [463, 274, 132, 63], "600 K": [618, 422, 243, 119], "900 K": [645, 512, 321, 160]}, "second": {"300 K": [506, 315, 156, 77], "600 K": [653, 456, 272, 138], "900 K": [653, 540, 348, 180]}, "third": {"300 K": [509, 321, 180, 100], "600 K": [696, 500, 315, 160], "900 K": [657, 571, 377, 192]}}, "conductivity_over_relaxation_time_1e18_per_ohm_m_s": {"300 K": [0.041, 0.39, 3.4, 25], "600 K": [0.03, 0.3, 2.8, 22], "900 K": [0.025, 0.23, 2.3, 19]}, "conductivity_over_relaxation_time_by_axis_1e18_per_ohm_m_s": {"best conducting": {"300 K": [0.07, 0.67, 5.1, 30], "600 K": [0.043, 0.43, 3.9, 26], "900 K": [0.031, 0.3, 2.8, 22]}, "second": {"300 K": [0.034, 0.34, 3.3, 24], "600 K": [0.029, 0.29, 2.8, 22], "900 K": [0.025, 0.23, 2.3, 19]}, "third": {"300 K": [0.017, 0.17, 1.6, 20], "600 K": [0.018, 0.18, 1.8, 19], "900 K": [0.019, 0.17, 1.7, 17]}}, "undoped_seebeck_coefficient_microvolt_per_K": {"600 K": -538, "900 K": -373}, "undoped_seebeck_coefficient_with_scattering_by_density_of_states_microvolt_per_K": {"600 K": -808, "900 K": -529}, "undoped_seebeck_coefficient_by_axis_microvolt_per_K": {"best conducting": {"600 K": -442, "900 K": -342}, "second": {"600 K": -556, "900 K": -379}, "third": {"600 K": -636, "900 K": -402}}, "undoped_conductivity_over_relaxation_time_1e18_per_ohm_m_s": {"600 K": 0.00033, "900 K": 0.016}, "undoped_conductivity_over_relaxation_time_by_axis_1e18_per_ohm_m_s": {"best conducting": {"600 K": 0.00036, "900 K": 0.016}, "second": {"600 K": 0.00033, "900 K": 0.016}, "third": {"600 K": 0.0003, "900 K": 0.014}}, "undoped_carriers_of_each_sign_per_cm3": {"600 K": 1900000000000000.0, "900 K": 1e+17}, "fermi_level_below_the_valence_band_top_eV": {"300 K": [-0.07, -0.01, 0.07, 0.22], "600 K": [-0.23, -0.11, 0.02, 0.19], "900 K": [-0.43, -0.25, -0.07, 0.14]}, "conductivity_mass_in_electron_masses": {"300 K": [0.7, 0.72, 0.84, 1.1], "600 K": [0.94, 0.95, 1.0, 1.3], "900 K": [1.2, 1.2, 1.2, 1.5]}, "seebeck_mass_in_electron_masses": {"300 K": [0.91, 0.96, 1.3, 2.7], "600 K": [1.6, 1.6, 1.8, 2.7], "900 K": [2.2, 2.2, 2.2, 2.6]}, "highest_power_factor_over_relaxation_time_1e10_W_per_m_K2_s": {"300 K": 15, "600 K": 42, "900 K": 60}, "doping_at_that_power_factor_per_cm3": {"300 K": 1e+21, "600 K": 1e+21, "900 K": 1e+21}, "seebeck_coefficient_at_that_power_factor_microvolt_per_K": {"300 K": 78, "600 K": 137, "900 K": 176}, "with_a_coefficient_of_at_least_100_microvolt_per_K": {"highest_power_factor_over_relaxation_time_1e10_W_per_m_K2_s": {"300 K": 9.9}, "doping_at_that_power_factor_per_cm3": {"300 K": 3e+20}, "seebeck_coefficient_at_that_power_factor_microvolt_per_K": {"300 K": 101}}, "gap_of_these_bands_eV": 0.96}, "ground_state": {"method": "r²SCAN", "program": "dft", "energy_above_hull_meV_per_atom": 42, "magnetic_order": "none"}, "notes_on_the_results": {"notes": ["The undoped crystal's own electrons and holes change the coefficient by 10 μV/K or more up to 10¹⁸ per cm³ at 900 K, and the second set's often at heavier doping and lower temperature too. Those values hang on the gap, and on giving electrons and holes the same relaxation time. r²SCAN usually makes a gap too narrow. HSE06 gives these bands a gap of 1.74 eV.", "The bands have a gap of 0.96 eV, against a gap of 0.98 eV without spin–orbit coupling.", "Within 0.3 eV of their top, the valence bands have maxima at Γ (one valley), at Γ (one valley, 0.09 eV lower), at Γ (one valley, 0.23 eV lower) and at the zone-boundary point k = (0.5, 0.5, −0.5) (2 valleys, in one spin–orbit branch, 0.27 eV lower). Here k is in the reciprocal axes of the conventional cell. Valleys with a barrier of under 15 meV between them count as one. Where the coupling parts the spins, a valley that is named for a point may lie beside it.", "The undoped values hang on the gap, and the coefficient above all on the assumption that electrons and holes have the same relaxation time. At 600 K they hold only for a perfect crystal, since a real one's defects can outnumber so few carriers. At 600 K the coefficient can be tens of μV/K off, since the sums count no state over 18 kT from the Fermi level. At 300 K the gap is too wide for the sums to give them.", "The highest power factor is sought among the dopings of 10¹⁷ to 10²¹ per cm³ that give the coefficient the carriers' own sign, and leave the Fermi level within 0.5 eV of the gap. At 300, 600 and 900 K it is still rising at one of those limits. At 300 K its coefficient is under 100 μV/K in size, so the carriers' own conduction of heat would leave a poor thermoelectric."]}, "run_times": {"this_property": ["r²SCAN+SOC single point with band energies, 4 runs (8 atoms, 128 k-points): from 17 s (bands at 5 k-points) to 48 s (bands at 109 k-points) on 16 vCPUs (AMD EPYC), summing to 2.3 min.", "BoltzTraP2, band interpolation and Boltzmann transport (8 atoms, 12 bands, 305 irreducible k-points): 31 s on 4 vCPUs (AMD EPYC).", "BoltzTraP2, band interpolation and search for valleys (8 atoms, 12 bands, 305 irreducible k-points): 29 s on 4 vCPUs (AMD EPYC).", "Together these used 41 vCPU-minutes."]}}